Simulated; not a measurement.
{"series": "CH3C(N)N*, on the clean faces of conductors", "what_changes": "the face", "about": "These values are gathered from the members' own records, and the series may have further members that aren't given here. A pair of members is compared in the methods that have both. The methods disagree on it if two put it in opposite orders, each by more than any stated margin, and it's otherwise too close to tell if one is within that margin. Signs are counted likewise. A percentage is null where the mean size is within the margin. Agreement between methods doesn't show that they're right.", "quantities": [{"quantity": "the energy of 2 CH4(g) + 2 NH3(g) → CH3C(N)N* + 5.5 H2(g), in eV", "methods_and_checks": ["Plane-wave PAW DFT. rev-vdW-DF2 made the structures and vibrations, from starts that learned potentials proposed, and r²SCAN+rVV10, optB88-vdW and RPBE are single points on those structures. optB88-vdW is close kin to rev-vdW-DF2, so their agreement shows little, and RPBE has no dispersion, so it binds large fragments too weakly. A star marks what is adsorbed. Each fragment is alone in its cell on a clean face, where a film that grows is crowded and rough. Energies are electronic, with no zero-point energy unless they say so. Against 9 binding energies of H, O and small molecules on Ru, Rh and Ir, derived from measurements, the mean absolute error was 0.33 eV (29% of the mean size) in rev-vdW-DF2, 0.49 (43%) in r²SCAN+rVV10, 0.33 (29%) in optB88-vdW and 0.29 (25%) in RPBE. In rev-vdW-DF2, all of them were too strong. RPBE's error is mostly that of NH₃ and two alkanes, which it binds too weakly or not at all. In rev-vdW-DF2, 7 differences between them of over 0.2 eV (0.61 on average) were 25% off, and 100% had the right sign. So rev-vdW-DF2 missed our pass mark (0.2 eV and 25%, with differences under 50% off and 85% right in sign). Trends between faces are barely tested. No measured case had a halogen, a precursor or a large ligand, or was on Mo or a compound."], "members": [{"member": "Co(0001)", "rev-vdW-DF2": 2.22, "r²SCAN+rVV10": 2.71, "optB88-vdW": 2.22, "RPBE": 3.84}, {"member": "CoAl(110)", "rev-vdW-DF2": 1.73, "r²SCAN+rVV10": 2.02, "optB88-vdW": 1.62, "RPBE": 3.25}, {"member": "Cu(111)", "rev-vdW-DF2": 4.14, "r²SCAN+rVV10": 4.23, "optB88-vdW": 4.05, "RPBE": 5.54}], "agreement": {"margin": 0.05, "all methods but RPBE": {"on_each_member's_sign": {"agree": 3, "disagree": 0}, "on_each_pair's_order": {"agree": 3, "disagree": 0}}, "all methods": {"on_each_member's_sign": {"agree": 3, "disagree": 0}, "on_each_pair's_order": {"agree": 3, "disagree": 0}}, "r²SCAN+rVV10 against rev-vdW-DF2": {"on_each_member's_sign": {"agree": 3, "disagree": 0}, "on_each_pair's_order": {"agree": 3, "disagree": 0}, "mean_difference": 0.29, "mean_absolute_difference_as_percent_of_the_mean_size": 10.8, "mean_absolute_difference_in_changes_between_members_as_percent_of_their_mean_size": 16.6}, "optB88-vdW against rev-vdW-DF2": {"on_each_member's_sign": {"agree": 3, "disagree": 0}, "on_each_pair's_order": {"agree": 3, "disagree": 0}, "mean_difference": -0.0667, "mean_absolute_difference_as_percent_of_the_mean_size": 2.5, "mean_absolute_difference_in_changes_between_members_as_percent_of_their_mean_size": 4.6}, "RPBE against rev-vdW-DF2": {"on_each_member's_sign": {"agree": 3, "disagree": 0}, "on_each_pair's_order": {"agree": 3, "disagree": 0}, "mean_difference": 1.51, "mean_absolute_difference_as_percent_of_the_mean_size": 56.1, "mean_absolute_difference_in_changes_between_members_as_percent_of_their_mean_size": 9.1}}}]}